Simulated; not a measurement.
{"formula": "NaAg2Bi3Se6", "space_group": "C2/m", "property": "electric field gradients and quadrupole couplings", "method": {"name": "r²SCAN+rVV10", "program": "dft", "known_error": "In our tests on 74 crystals, 83 quadrupole couplings of various elements lay typically 10% from the measured ones, and within 25% four times in five, though small ones can be far off."}, "notes": ["The gradients are for atoms at rest. Vzz is the tensor's principal value of largest size. A coupling is the size of eQVzz/h, for the isotope's tabulated quadrupole moment Q (Stone, IAEA, INDC(NDS)-0833, 2021, and for Bi arXiv:2503.19488). A site's number counts its element's sites in the structure's order. The gradients are calculated with harder PAW data than usual, which can change the gradients at elements other than Bi by about a tenth.", "Spin–orbit coupling is left out, which can move the gradients at and beside Bi. In our tests it moved some heavy elements' by next to nothing, and Bi's in Bi₂Se₃ by over half.", "The remaining notes are on the crystal's structure and ground state.", "r²SCAN+rVV10 puts Cu's and Ag's filled d levels too high, so such a compound's gap is typically 0.6 to 1.1 eV too narrow, and can close.", "With spin–orbit coupling a gap in r²SCAN+rVV10 is usually too narrow, so it needn't be nearer the real one than the gap without."], "caution": "Some of these results are doubtful; see the notes after them.", "values": {"sites": {"Na": {"Vzz_1e21_V_per_m2": 0.115, "asymmetry": 0.05, "isotope": "23Na", "quadrupole_coupling_size_MHz": 0.289, "highest_NQR_line_MHz": 0.144}, "Ag": {"Vzz_1e21_V_per_m2": -0.48, "asymmetry": 0.95}, "Bi1": {"Vzz_1e21_V_per_m2": -5.92, "asymmetry": 0.34, "Vzz_axis": "towards a neighbouring Se", "isotope": "209Bi", "quadrupole_coupling_size_MHz": 60.4, "highest_NQR_line_MHz": 9.96}, "Bi2": {"Vzz_1e21_V_per_m2": 3.13, "asymmetry": 0.34, "Vzz_axis": "along a", "isotope": "209Bi", "quadrupole_coupling_size_MHz": 31.9, "highest_NQR_line_MHz": 5.27}, "Se1": {"Vzz_1e21_V_per_m2": -4.91, "asymmetry": 0.31}, "Se2": {"Vzz_1e21_V_per_m2": 1.68, "asymmetry": 0.27}, "Se3": {"Vzz_1e21_V_per_m2": 5.49, "asymmetry": 0.18}}}, "structure": {"cell": {"a": 17.944, "b": 4.154, "c": 8.227, "beta": 102.48}, "sites": [["Na", "2a", 0, 0, 0], ["Ag", "4i", 0.3343, 0, 0.6687], ["Bi", "2c", 0, 0, 0.5], ["Bi", "4i", 0.3332, 0, 0.1687], ["Se", "4i", 0.1677, 0, 0.0902], ["Se", "4i", 0.1699, 0, 0.5768], ["Se", "4i", 0.4971, 0, 0.7478]], "relaxed_in": "r²SCAN+rVV10", "starting_structure": "a calculated one from the Alexandria database"}, "ground_state": {"method": "r²SCAN+rVV10", "program": "dft", "energy_above_hull_meV_per_atom": 7, "magnetic_order": "none"}, "notes_on_the_results": {"notes": ["By Löwdin's projections, Bi1's p orbital along the axis of Vzz holds 0.78 electrons, and the two across it 0.75 each on average; Bi2's p orbital along the axis of Vzz holds 0.76 electrons, and the two across it 0.78 each on average. These counts move charge from anions to cations, so they compare only between sites with like neighbours, and to about 0.03 electron. In our tests an imbalance of under 0.2 electron followed the gradient poorly.", "Where the asymmetry is near 1, Vzz's sign and axis say little."]}, "run_times": {"this_property": ["r²SCAN+rVV10 single point with electric field gradients (12 atoms, 150 k-points, 800 eV cutoff): 40 s on 16 vCPUs (Intel Xeon).", "r²SCAN+rVV10 single point (12 atoms, 150 k-points): 20 s on 16 vCPUs (Intel Xeon).", "Together these used 16 vCPU-minutes."]}}